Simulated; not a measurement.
{"formula": "Mg3Cu2AgIn3", "space_group": "P-62m", "property": "relaxed structure and formation energy", "method": {"name": "r²SCAN", "program": "dft", "known_error": "On alloys and other crystals with few anions or none in our tests, it missed measured formation enthalpies by 0.05 eV per atom and volumes by 1.5% on average. Its competing phases and elements may have used any of our builds. Put on one zero, their energies agreed within 0.13 meV per atom in nine of ten, but about one magnetic run in fifty ended in another state."}, "notes": ["A learned potential took the relaxation's first steps, and DFT finished it. No distortion of lower symmetry was looked for, except any that an order of spins or orbitals brings, so the crystal may be unstable against one.", "The hull is built from a list of measured and predicted phases of these elements, in the same method. Most of those were relaxed by a learned potential and then loosely by DFT, which in a few left the potential's cell as it was.", "In our tests the cohesive energies of 22 transition metals missed by 0.4 eV per atom on average, and a compound carries its elements' errors in proportion.", "The states at the Fermi level are averaged over about 0.1 eV.", "The formation energy is relative to hcp Mg, fcc Cu, fcc Ag and tetragonal In.", "Our list of phases has no other structure of this formula, so none was compared."], "values": {"formation_energy_eV_per_atom": -0.06, "energy_above_hull_meV_per_atom": 83, "cohesive_energy_eV_per_atom": 2.61, "band_gap_eV": 0.0, "states_at_fermi_level_per_eV_per_atom": 0.3, "unenhanced_sommerfeld_coefficient_mJ_per_K2_per_mol_of_atoms": 0.72, "density_g_per_cm3": 6.39, "volume_Å3_per_atom": 18.83, "magnetic_order": "none", "dimensions_of_bonding": 3, "is_polar": false, "nearest_neighbours_Å": {"Mg–Cu": 2.75, "Mg–Ag": 2.78, "Cu–In": 2.92}, "neighbours": {"Mg": "2 Cu at 2.75 Å, 2 Ag at 2.78 Å, 6 In (2 at 3.02 and 4 at 3.13 Å) and 2 Mg at 3.28 Å [anticuboctahedron]", "Cu": "3 Mg at 2.75 Å, 6 In at 2.92 Å and 2 Cu at 3.28 Å", "Ag": "6 Mg at 2.78 Å, 3 In at 2.94 Å and 2 Ag at 3.28 Å", "In": "4 Cu at 2.92 Å, 1 Ag at 2.94 Å, 6 Mg (2 at 3.02 and 4 at 3.13 Å) and 2 In at 3.28 Å"}, "lowest_mixture_of_other_formulas": [{"formula": "Mg3CuAg2In3", "space_group": "P-62m", "share_of_atoms": 0.5, "formation_energy_eV_per_atom": -0.157, "structure_is_from": "Alexandria"}, {"formula": "Mg2Cu3In", "space_group": "P6_3/mmc", "share_of_atoms": 0.2, "formation_energy_eV_per_atom": -0.133, "structure_is_by_analogy": true}, {"formula": "MgCu2In2", "space_group": "P-3m1", "share_of_atoms": 0.167, "formation_energy_eV_per_atom": -0.12, "structure_is_by_analogy": true}, {"formula": "MgIn", "space_group": "P4/mmm", "share_of_atoms": 0.133, "formation_energy_eV_per_atom": -0.136, "structure_is_from": "the Materials Project"}], "energy_above_that_mixture_meV_per_atom": 83}, "structure": {"cell": {"a": 7.721, "c": 3.283}, "sites": [["Mg", "3f", 0.291, 0, 0], ["Cu", "2c", "1/3", "2/3", 0], ["Ag", "1b", 0, 0, 0.5], ["In", "3g", 0.6189, 0, 0.5]], "relaxed_in": "r²SCAN", "before_relaxation": {"source": "a calculated one from the Alexandria database", "space_group": "P-62m", "cell": {"a": 7.8, "c": 3.343}, "sites": [["Mg", "3f", 0.2907, 0, 0], ["Cu", "2c", "1/3", "2/3", 0], ["Ag", "1b", 0, 0, 0.5], ["In", "3g", 0.6182, 0, 0.5]]}}, "notes_on_the_results": {"notes": ["No lower state came from starting with parallel or opposed spins."]}, "run_times": {"relaxation_and_ground_state": ["The learned potential PET-MAD, first guess at the structure, which DFT may not use (9 atoms): 14 s on 4 vCPUs (AMD EPYC).", "r²SCAN single point, 9 runs (9 atoms): from 12 s (275 k-points, light settings) to 25 s (735 k-points) on 4 vCPUs (AMD EPYC), summing to 2.6 min.", "r²SCAN single point, 3 runs (18 atoms, spin-polarised, light settings): from 15 s (150 k-points) to 30 s (198 k-points) on 16 vCPUs (AMD EPYC), summing to 60 s.", "r²SCAN relaxation (9 atoms, 300 k-points, 5 steps): 24 s on 4 vCPUs (AMD EPYC).", "r²SCAN relaxation (9 atoms, 735 k-points, 5 steps): 13 s on 16 vCPUs (AMD EPYC).", "r²SCAN single point with band energies (9 atoms, 300 k-points, bands at 144 k-points): 15 s on 16 vCPUs (AMD EPYC).", "Together these used 36 vCPU-minutes."]}}